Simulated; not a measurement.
{"formula": "Hf3ZrZn4", "space_group": "P4/mmm", "property": "relaxed structure and formation energy", "method": {"name": "r²SCAN", "program": "dft", "known_error": "On alloys and other crystals with few anions or none in our tests, it missed measured formation enthalpies by 0.05 eV per atom and volumes by 1.5% on average. Its competing phases and elements may have used any of our builds. Put on one zero, their energies agreed within 0.13 meV per atom in nine of ten, but about one magnetic run in fifty ended in another state."}, "notes": ["A learned potential took the relaxation's first steps, and DFT finished it. No distortion of lower symmetry was looked for, except any that an order of spins or orbitals brings, so the crystal may be unstable against one.", "The values with spin–orbit coupling rest on a further run, with no atom moved. All the others leave it out.", "The hull is built from a list of measured and predicted phases of these elements, in the same method. Most of those were relaxed by a learned potential and then loosely by DFT, which in a few left the potential's cell as it was.", "In our tests the cohesive energies of 22 transition metals missed by 0.4 eV per atom on average, and a compound carries its elements' errors in proportion.", "The states at the Fermi level are averaged over about 0.1 eV.", "A label such as Hf1 counts that element's sites, in the structure's order.", "The formation energy is relative to hcp Hf, ω-Zr (lower in r²SCAN than its usual form) and hcp Zn.", "Our list of phases has no other structure of this formula, so none was compared."], "structure": {"cell": {"a": 3.287, "c": 13.178}, "sites": [["Hf", "1a", 0, 0, 0], ["Hf", "2g", 0, 0, 0.2482], ["Zr", "1b", 0, 0, 0.5], ["Zn", "2h", 0.5, 0.5, 0.1242], ["Zn", "2h", 0.5, 0.5, 0.3706]], "relaxed_in": "r²SCAN", "before_relaxation": {"source": "a calculated one from the Alexandria database", "space_group": "P4/mmm", "cell": {"a": 3.309, "c": 13.276}, "sites": [["Hf", "1a", 0, 0, 0], ["Hf", "2g", 0, 0, 0.2483], ["Zr", "1b", 0, 0, 0.5], ["Zn", "2h", 0.5, 0.5, 0.1243], ["Zn", "2h", 0.5, 0.5, 0.3709]]}}, "values": {"formation_energy_eV_per_atom": -0.258, "energy_above_hull_meV_per_atom": 20, "cohesive_energy_eV_per_atom": 4.09, "band_gap_eV": 0.0, "states_at_fermi_level_per_eV_per_atom": 0.2, "unenhanced_sommerfeld_coefficient_mJ_per_K2_per_mol_of_atoms": 0.46, "density_g_per_cm3": 10.36, "volume_Å3_per_atom": 17.8, "magnetic_order": "none", "formation_energy_with_spin_orbit_eV_per_atom": -0.26, "band_gap_with_spin_orbit_eV": 0.0, "states_at_fermi_level_with_spin_orbit_per_eV_per_atom": 0.2, "dimensions_of_bonding": 3, "is_polar": false, "nearest_neighbours_Å": {"Hf–Zn": 2.83, "Zr–Zn": 2.88}, "neighbours": {"Hf1": "8 Zn at 2.84 Å and 6 Hf (2 at 3.27 and 4 at 3.29 Å)", "Hf2": "8 Zn (4 at 2.83 and 4 at 2.84 Å), 5 Hf (1 at 3.27 and 4 at 3.29 Å) and 1 Zr at 3.32 Å", "Zr": "8 Zn at 2.88 Å, 4 Zr at 3.29 Å and 2 Hf at 3.32 Å", "Zn1": "8 Hf at 2.84 Å and 6 Zn (1 at 3.25, 1 at 3.27 and 4 at 3.29 Å)", "Zn2": "4 Hf at 2.83 Å, 4 Zr at 2.88 Å and 5 Zn (1 at 3.25 and 4 at 3.29 Å)"}, "lowest_mixture_of_other_formulas": [{"formula": "Hf2Zn", "space_group": "I4/mmm", "share_of_atoms": 0.422, "formation_energy_eV_per_atom": -0.202, "structure_is_from": "the Materials Project"}, {"formula": "ZrZn2", "space_group": "Fd-3m", "share_of_atoms": 0.375, "formation_energy_eV_per_atom": -0.374, "structure_is_from": "the Materials Project"}, {"formula": "Hf6Zn7", "space_group": "R-3m", "share_of_atoms": 0.203, "formation_energy_eV_per_atom": -0.256, "structure_is_from": "OQMD"}], "energy_above_that_mixture_meV_per_atom": 20}, "notes_on_the_results": {"notes": ["The relaxed crystal is itself among the listed phases, one from Alexandria.", "No lower state came from starting with parallel or opposed spins.", "Its electrons could fill whole bands, but these overlap the next by at least 0.78 eV."]}, "run_times": {"relaxation_and_ground_state": ["The learned potential PET-MAD, first guess at the structure, which DFT may not use (8 atoms): 11 s on 4 vCPUs (AMD EPYC).", "r²SCAN single point, 9 runs: from 10 s (8 atoms, 256 k-points, light settings) to 35 s (16 atoms, 128 k-points, spin-polarised, light settings) on 4 vCPUs (AMD EPYC), summing to 3.1 min.", "r²SCAN single point (16 atoms, 128 k-points, spin-polarised, light settings): 15 s on 16 vCPUs (AMD EPYC).", "r²SCAN relaxation (8 atoms, 256 k-points, 4 steps): 17 s on 4 vCPUs (AMD EPYC).", "r²SCAN single point with band energies (8 atoms, 288 k-points, bands at 169 k-points): 25 s on 4 vCPUs (AMD EPYC).", "r²SCAN single point with density of states (8 atoms, 243 k-points, 1,944-point k-mesh for the density of states): 18 s on 4 vCPUs (AMD EPYC).", "r²SCAN+SOC single point with density of states (8 atoms, 243 k-points, 1,944-point k-mesh for the density of states): 29 s on 16 vCPUs (AMD EPYC).", "Together these used 29 vCPU-minutes."]}}